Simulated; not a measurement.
{"formula": "BaZnF4", "space_group": "Cmc2_1", "property": "relaxed structure and ground state", "method": {"name": "B3LYP", "program": "dft", "in_general": "The crystal is relaxed with density functional theory in a plane-wave PAW code, using B3LYP, a hybrid functional that was fitted to molecules, with a fifth of exact exchange, with spin. DFT starts from a learned potential's guess (PET-MAD or PET-OMat) where that lies near the starting structure, and from the starting structure too where the guess goes far. A few collinear magnetic orders are tried wherever a moment survives, and the relaxation keeps the starting symmetry unless such an order lowers it. All this is at 0 K, for perfectly ordered crystals, without zero-point energy, spin–orbit coupling, a Hubbard U or long-range dispersion forces. Here r²SCAN relaxes each crystal first and searches its magnetic orders. B3LYP then relaxes it again on a coarser k-mesh, and its energy is corrected to the usual mesh by the change that r²SCAN shows between the two. In HSE06, where we tested it, that leaves an error of about 2 meV per atom in an insulator, and up to 20 in a metal. Where both functionals give a crystal no moments and a gap of over 0.15 eV, and r²SCAN shows that the coarser mesh displaces its structure, that is corrected in the same way."}, "structure": {"cell": {"a": 4.214, "b": 14.938, "c": 5.965}, "sites": [["Ba", "4a", 0, 0.1508, 0], ["Zn", "4a", 0, 0.4154, 0.0436], ["F", "4a", 0, 0.0787, 0.565], ["F", "4a", 0, 0.3026, 0.236], ["F", "4a", 0, 0.3374, 0.772], ["F", "4a", 0, 0.4692, 0.376]], "relaxed_in": "B3LYP", "starting_structure": "a measured one from the Crystallography Open Database", "before_relaxation": {"space_group": "Cmc2_1", "cell": {"a": 4.204, "b": 14.573, "c": 5.848}, "sites": [["Ba", "4a", 0, 0.1474, 0], ["Zn", "4a", 0, 0.413, 0.037], ["F", "4a", 0, 0.0807, 0.5455], ["F", "4a", 0, 0.3022, 0.2374], ["F", "4a", 0, 0.3336, 0.7662], ["F", "4a", 0, 0.4712, 0.3626]]}}, "values": {"volume_Å3_per_atom": 15.65, "density_g_per_cm3": 4.93, "formation_energy_eV_per_atom": -3.408, "band_gap_eV": 7.12, "least_direct_gap_eV": 7.25, "magnetic_order": "none"}, "measured": ["Measured at 290 K: a = 4.204 Å, b = 14.573 Å and c = 5.848 Å (Posse et al., Acta Crystallographica B, 2009; COD 2104455). The relaxed volume is 4.8% larger. In the measured cell, the relaxed fractional coordinates put every atom within 0.08 Å of its measured place."], "notes_on_the_results": {"notes": ["Relaxed BaZnF₄: space group Cmc2_1, 12 atoms in the primitive cell, 15.65 Å³ per atom, 4.93 g/cm³", "Neighbours: Ba has 11 F at 2.67 to 3.54 Å [2 more F at 4.10 Å]. Zn has 6 F at 1.99 to 2.14 Å [ZnF₆ octahedron, angles 78 to 98°]. F1 has 2 Zn at 2.11 Å (172° apart) and 3 Ba (1 at 2.81, 1 at 3.45 and 1 at 3.54 Å). F2 has 1 Zn at 2.04 Å and 3 Ba (1 at 2.67 and 2 at 2.72 Å). F3 has 1 Zn at 2.00 Å and 3 Ba (2 at 2.67 and 1 at 3.10 Å). F4 has 2 Zn at 1.99 and 2.14 Å (142° apart) and 2 Ba at 2.86 Å. The shortest Ba–Zn distance is 3.58 Å and Zn–Zn 3.91 Å.", "Formation energy: −3.408 eV per atom, from bcc Ba (space group Im-3m), hcp Zn (space group P6_3/mmc) and F₂ molecules.", "Magnetism: no moments.", "r²SCAN had relaxed the crystal to 14.82 Å³ per atom.", "Band gap (B3LYP): 7.12 eV, indirect, from the zone-boundary point k = (0.5, 0.5, 0) to Γ. The least direct gap is 7.25 eV, at Γ. On this structure r²SCAN's gap is 5.28 eV, and its least direct gap is 5.39 eV. Here k is in the reciprocal axes of the conventional cell."]}, "run_times": {"this_calculation": ["r²SCAN single point, 4 runs (12 atoms): from 10 s (36 k-points) to 28 s (200 k-points) on 4 vCPUs, summing to 69 s.", "r²SCAN relaxation (12 atoms, 48 k-points, 7 steps): 30 s on 4 vCPUs (AMD EPYC).", "B3LYP relaxation (12 atoms, 36 k-points, 8 steps): 2.4 min on 16 vCPUs (AMD EPYC).", "r²SCAN single point with band energies, 2 runs (12 atoms, 48 k-points): 7 s (bands at 14 k-points) and 17 s (bands at 83 k-points) on 4 vCPUs (AMD EPYC).", "B3LYP single point with band energies (12 atoms, 36 k-points, bands at 2 k-points): 24 s on 16 vCPUs (AMD EPYC).", "Together these used 53 vCPU-minutes."]}}